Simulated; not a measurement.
{"material": "amorphous Si₂₇As₁₉Te₃₁Se₂₃", "family": "infrared chalcogenide glasses", "design": {"base": "Te", "second": "Se", "second_percent": 23, "third": "As", "third_percent": 19, "fourth": "Si", "fourth_percent": 27}, "nominal_atomic_percent": {"As": 19.0, "Se": 23.0, "Si": 27.0, "Te": 31.0}, "method": "One cell of this glass, which learned potentials quenched from the melt and DFT then relaxed. One cell's values scatter about the glass's. The melts were cooled under a load, which was chosen to bring six trial glasses near their measured densities. So fast a quench leaves more disorder than a real glass has, and the composition may really crystallise or unmix. VASP then calculated the cells in r²SCAN+rVV10 at one k-point, without spin. A cell counts as relaxed if no force is over 0.15 eV/Å. A learned potential proposes how the ions follow a strain or a field, and directions in which it slides are pinned. That can leave one cell's modulus a fifth too high. The moduli are Voigt's averages, an upper bound. Neighbours are counted within 0.4 Å of the sum of their covalent radii but not across four-membered rings, and their means are over the atoms. The mean bond length averages each kind of bond's median. The formation energy is from the elements' crystals and molecules, whose runs had their own cutoff and k-meshes, with no correction. The electrons' responses are plain r²SCAN's. The spectrum is of independent electrons on a finer mesh, with the empty bands raised by HSE06's shift. Tauc's line is fitted where α is 100,000 to 400,000 per cm. The index is at 1550 nm, from that spectrum alone. The index leaves out the defects' absorption, below the Tauc gap or under 0.25 eV in r²SCAN. A nearly gapless cell's index can be a fifth from the others'.", "check_against_measurements": {"summary": "Against measurements on chalcogenide films and glasses, this method's mean error, and its root-mean-square error in a change, were: density 3% low and 4% (32 cases, and 1 with no value); Young's modulus 14% low and 20% (32 cases); index 7% high and 11% (18 cases); dielectric constant κ 4% high and 24% (8 cases, and 2 with no value); Tauc gap 22% low and 29% (27 cases). Over amorphous materials of all sorts, they were 1% high and 2% for 50 bond lengths, and 1% high and 13% for 53 coordination numbers. Between like materials the Tauc gap did no better than predicting no change. There were too few cases to judge dielectric constant κ. No formation energy or thermal conductivity was compared.", "properties": {"density": {"bar": "met", "least_change_taken_as_resolved": "10%"}, "Young's modulus": {"bar": "missed, with an error in a change of 20%, against a bar of 13% and 44% for predicting no change", "least_change_taken_as_resolved": "22%"}, "refractive index": {"bar": "missed, with an error in a change of 11%, against a bar of 3.5% and 22% for predicting no change", "least_change_taken_as_resolved": "13%"}, "mean bond length": {"bar": "missed, with an error in a change of 2.7% among films, against a bar of 2% and 22% for predicting no change", "least_change_taken_as_resolved": "4%"}, "mean coordination number": {"bar": "missed, with an error in a change of 13% (15% among films), against a bar of 10% and 69% for predicting no change", "least_change_taken_as_resolved": "17%"}}, "failed": {"Tauc gap, between like materials": "an error in a change of 29%, against a bar of 9% and 24% for predicting no change"}}, "atoms_in_the_cell": {"As": 18, "Se": 22, "Si": 26, "Te": 30}, "density_g_per_cm3": 4.283, "youngs_modulus_gpa": 19.686, "mean_coordination": 2.771, "mean_bond_length_angstrom": 2.462, "formation_energy_ev_per_atom": -0.101, "static_dielectric_constant": 10.991, "refractive_index": 2.978, "tauc_gap_ev": 1.335, "bulk_modulus_gpa": 17.542, "shear_modulus_gpa": 7.497, "electronic_dielectric_constant": 8.306, "hse06_gap_between_levels_at_gamma_ev": 0.987, "failures": [], "structure_from_the_learned_potential": {"cubic_cell_side_angstrom": 14.405, "positions_angstrom": {"As": [[3.147, 5.711, 14.38], [9.17, 8.315, 11.069], [3.928, 11.269, 3.948], [2.344, 2.989, 2.708], [2.669, 10.396, 10.766], [4.281, 10.224, 8.791], [6.758, 3.857, 7.989], [6.566, 6.258, 8.558], [8.485, 8.518, 1.106], [2.695, 9.401, 5.1], [11.093, 10.027, 3.554], [3.137, 6.948, 2.158], [3.603, 5.559, 5.758], [1.752, 4.653, 7.359], [0.347, 10.603, 3.09], [11.169, 7.05, 11.795], [12.654, 11.642, 2.308], [9.107, 0.418, 2.881]], "Se": [[13.565, 12.119, 8.205], [13.907, 4.269, 0.777], [1.6, 14.243, 3.959], [13.071, 2.264, 4.051], [2.5, 12.781, 6.936], [9.473, 2.323, 5.962], [9.798, 12.852, 7.057], [4.725, 10.043, 2.014], [3.171, 7.092, 10.017], [6.326, 6.081, 12.161], [6.123, 13.188, 6.616], [12.917, 1.882, 12.21], [2.162, 2.216, 13.34], [0.529, 4.921, 11.159], [8.272, 0.676, 9.805], [2.685, 12.752, 0.683], [7.443, 11.319, 9.607], [6.549, 12.988, 12.704], [1.046, 1.504, 9.828], [0.226, 5.547, 4.233], [4.097, 3.716, 10.42], [9.153, 1.266, 13.263]], "Si": [[13.841, 0.265, 3.162], [2.015, 12.316, 2.84], [1.763, 3.852, 0.543], [4.453, 12.497, 8.049], [2.419, 10.485, 7.278], [7.79, 11.839, 7.378], [5.105, 3.685, 6.242], [10.118, 13.887, 9.076], [10.678, 7.759, 0.617], [5.038, 5.801, 10.32], [10.242, 5.199, 8.207], [0.067, 3.668, 2.937], [2.34, 4.98, 9.705], [3.107, 10.516, 0.467], [8.314, 2.388, 4.003], [9.281, 10.559, 2.086], [0.162, 10.048, 8.013], [12.662, 7.369, 7.943], [13.359, 0.658, 10.313], [0.597, 2.702, 11.728], [2.426, 5.21, 3.611], [7.951, 6.266, 10.56], [13.185, 12.694, 10.42], [8.686, 4.351, 6.669], [8.231, 13.732, 14.066], [6.912, 13.387, 10.472]], "Te": [[4.21, 9.603, 12.798], [0.916, 9.288, 0.896], [10.321, 5.574, 13.827], [10.754, 12.349, 10.95], [13.679, 14.326, 0.793], [7.891, 9.816, 5.867], [5.208, 4.235, 0.656], [13.596, 8.75, 6.062], [7.906, 9.396, 13.128], [13.974, 8.41, 9.867], [8.443, 6.1, 4.911], [12.34, 13.088, 4.441], [9.07, 4.394, 2.664], [11.819, 1.221, 8.395], [5.793, 2.214, 4.315], [11.839, 7.643, 2.827], [10.164, 12.272, 0.381], [12.048, 9.007, 13.318], [10.317, 1.98, 1.071], [2.989, 2.41, 6.831], [14.284, 11.672, 12.387], [10.146, 7.725, 8.074], [4.626, 14.264, 9.844], [6.826, 14.272, 1.682], [2.232, 12.877, 11.365], [9.571, 4.295, 10.472], [12.665, 4.85, 7.598], [4.873, 7.96, 5.636], [7.611, 11.655, 3.698], [5.516, 5.999, 2.789]]}}, "structure_relaxed_by_dft": {"cubic_cell_side_angstrom": 14.364, "positions_angstrom": {"As": [[3.126, 5.757, 14.336], [9.146, 8.337, 10.985], [3.944, 11.234, 3.912], [2.343, 3.04, 2.671], [2.611, 10.445, 10.687], [4.284, 10.237, 8.719], [6.692, 3.851, 7.993], [6.55, 6.267, 8.538], [8.438, 8.475, 1.124], [2.689, 9.321, 5.044], [11.005, 9.911, 3.662], [3.212, 7.005, 2.166], [3.622, 5.557, 5.68], [1.747, 4.705, 7.338], [0.366, 10.492, 3.15], [11.153, 7.051, 11.695], [12.605, 11.492, 2.373], [9.139, 0.431, 2.838]], "Se": [[13.497, 12.014, 8.219], [13.808, 4.225, 0.788], [1.667, 14.227, 3.847], [13.074, 2.202, 4.091], [2.444, 12.763, 6.902], [9.439, 2.299, 5.945], [9.748, 12.772, 7.017], [4.833, 10.079, 1.973], [3.16, 7.127, 10.016], [6.298, 6.155, 12.142], [6.099, 13.216, 6.603], [12.844, 1.896, 12.163], [2.148, 2.249, 13.291], [0.497, 4.954, 11.15], [8.235, 0.65, 9.719], [2.624, 12.669, 0.639], [7.392, 11.262, 9.593], [6.494, 13.008, 12.673], [1.015, 1.548, 9.779], [0.197, 5.535, 4.23], [4.08, 3.748, 10.362], [9.054, 1.276, 13.192]], "Si": [[13.826, 0.223, 3.137], [1.998, 12.228, 2.805], [1.724, 3.894, 0.53], [4.405, 12.509, 8.005], [2.413, 10.456, 7.206], [7.716, 11.812, 7.365], [5.058, 3.673, 6.223], [10.076, 13.802, 9.037], [10.643, 7.763, 0.61], [5.028, 5.83, 10.298], [10.191, 5.133, 8.226], [0.052, 3.639, 2.946], [2.31, 5.026, 9.688], [3.145, 10.454, 0.447], [8.266, 2.385, 3.987], [9.267, 10.496, 2.109], [0.211, 9.99, 8.024], [12.667, 7.294, 7.935], [13.32, 0.641, 10.294], [0.57, 2.73, 11.693], [2.388, 5.265, 3.563], [7.932, 6.287, 10.537], [13.166, 12.636, 10.422], [8.633, 4.312, 6.675], [8.245, 13.662, 14.006], [6.89, 13.34, 10.447]], "Te": [[4.226, 9.627, 12.685], [0.992, 9.169, 0.959], [10.283, 5.596, 13.716], [10.724, 12.29, 10.935], [13.538, 14.313, 0.778], [7.742, 9.776, 5.864], [5.164, 4.214, 0.672], [13.578, 8.694, 6.059], [7.891, 9.391, 13.108], [14.021, 8.308, 9.843], [8.475, 6.071, 4.932], [12.433, 12.952, 4.496], [9.038, 4.357, 2.614], [11.79, 1.157, 8.347], [5.745, 2.196, 4.31], [11.84, 7.582, 2.788], [10.184, 12.24, 0.425], [12.068, 8.944, 13.273], [10.268, 2.046, 0.989], [2.922, 2.423, 6.817], [14.281, 11.641, 12.394], [10.157, 7.673, 8.062], [4.609, 14.253, 9.826], [6.852, 14.236, 1.675], [2.243, 12.911, 11.36], [9.522, 4.278, 10.52], [12.602, 4.78, 7.589], [4.889, 7.918, 5.658], [7.617, 11.65, 3.708], [5.571, 5.929, 2.849]]}}, "run_times": ["melt and quench on a learned NEP in LAMMPS, and an anneal on PET-MAD-S 1.6, 6 runs (96 to 104 atoms): 1,211 to 1,354 s each on 4 vCPUs (AMD EPYC).", "r²SCAN+rVV10 relaxation in VASP, 6 runs (96 to 104 atoms): 685 to 1,438 s each on 16 vCPUs (AMD EPYC, Intel Xeon).", "r²SCAN response to a field in VASP, 4 runs (96 to 104 atoms): 1,400 to 2,721 s each on 16 vCPUs (AMD EPYC, Intel Xeon).", "r²SCAN+rVV10 force constants in VASP, 4 runs (96 to 104 atoms): 644 to 1,338 s each on 16 vCPUs (AMD EPYC).", "r²SCAN+rVV10 elastic constants in VASP, 6 runs (96 to 104 atoms): 755 to 1,444 s each on 16 vCPUs (AMD EPYC).", "HSE06 levels in VASP, 4 runs (96 to 104 atoms): 176 to 324 s each on 16 vCPUs (AMD EPYC, Intel Xeon).", "r²SCAN optical spectrum in VASP, 4 runs (96 to 104 atoms): 793 to 1,130 s each on 16 vCPUs (AMD EPYC, Intel Xeon)."]}